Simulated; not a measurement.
{"series": "Core levels of the products of the adsorption of the hydrides of group 16 on bare W(110)", "what_changes": "the element", "about": "These values are gathered from the members' own records, and the series may have further members that aren't given here. A pair of members is compared in the methods that have both. The methods disagree on it if two put it in opposite orders, each by more than any stated margin, and it's otherwise too close to tell if one is within that margin. Signs are counted likewise. A percentage is null where the mean size is within the margin. Agreement between methods doesn't show that they're right.", "quantities": [{"quantity": "shift of the named atom's line from the free molecule's, in eV", "methods_and_checks": ["Plane-wave PAW DFT in VASP 6.6.1, as the difference of total energies with and without a core hole, corrected on a surface for the hole's periodic images. Each functional takes the same structure, which r²SCAN+rVV10 in our DFT code relaxed, mostly from a learned potential's proposal. Each element's binding energies are tied to one measured line, so the functionals' agreement on their size shows little, and it's their changes between members that test them. The runs have a frozen core, and on our test molecules r²SCAN's 2p shifts of Al, Si, P and S were on average 6 to 7% larger than all-electron PySCF's, by up to 0.6 eV, and some metals' were off by as large a share or more. A small shift whose initial- and final-state parts nearly cancel can be off by a larger one. A member with unlike atoms of an element gives the sort that its note names. Unless the quantity names an element, that atom can be of another element from one member to the next, as the one that binds comes first. Outside metals each face has its own zero, its vacuum level, so a change of binding energy between faces includes that of their potentials, and spectra wouldn't show it as it stands. Members can differ in their site and coverage, and their own records have the known errors."], "members": [{"member": "H2S", "note": "2p3/2 of S, bonded to 4 W of the surface; counted from free H2S's S bonded to 2 H; its sort is unchecked against measurements", "r²SCAN": -3.43, "RPBE": -3.58, "PBEsol": -3.26}, {"member": "H2Se", "note": "3d5/2 of Se, bonded to 4 W of the surface; counted from free H2Se's Se bonded to 2 H; its sort is unchecked against measurements", "r²SCAN": -3.2, "RPBE": -3.3, "PBEsol": -3.03}], "agreement": {"margin": 0.1, "all methods": {"on_each_member's_sign": {"agree": 2, "disagree": 0}, "on_each_pair's_order": {"agree": 1, "disagree": 0}}, "RPBE against r²SCAN": {"on_each_member's_sign": {"agree": 2, "disagree": 0}, "on_each_pair's_order": {"agree": 1, "disagree": 0}, "mean_difference": -0.125, "mean_absolute_difference_as_percent_of_the_mean_size": 3.8, "mean_absolute_difference_in_changes_between_members_as_percent_of_their_mean_size": 21.7}, "PBEsol against r²SCAN": {"on_each_member's_sign": {"agree": 2, "disagree": 0}, "on_each_pair's_order": {"agree": 1, "disagree": 0}, "mean_difference": 0.17, "mean_absolute_difference_as_percent_of_the_mean_size": 5.1, "mean_absolute_difference_in_changes_between_members_as_percent_of_their_mean_size": 0.0}}}, {"quantity": "shift from the substrate's own line, of a surface atom that the species has changed, in eV", "methods_and_checks": ["Plane-wave PAW DFT in VASP 6.6.1, as the difference of total energies with and without a core hole, corrected on a surface for the hole's periodic images. Each functional takes the same structure, which r²SCAN+rVV10 in our DFT code relaxed, mostly from a learned potential's proposal. Each element's binding energies are tied to one measured line, so the functionals' agreement on their size shows little, and it's their changes between members that test them. The runs have a frozen core, and on our test molecules r²SCAN's 2p shifts of Al, Si, P and S were on average 6 to 7% larger than all-electron PySCF's, by up to 0.6 eV, and some metals' were off by as large a share or more. A small shift whose initial- and final-state parts nearly cancel can be off by a larger one. A member with unlike atoms of an element gives the sort that its note names. Unless the quantity names an element, that atom can be of another element from one member to the next, as the one that binds comes first. Outside metals each face has its own zero, its vacuum level, so a change of binding energy between faces includes that of their potentials, and spectra wouldn't show it as it stands. Members can differ in their site and coverage, and their own records have the known errors."], "members": [{"member": "H2S", "note": "4f7/2 of surface W bonded to 10 W, and to S of the species; its sort is unchecked against measurements", "r²SCAN": -0.1, "RPBE": -0.12, "PBEsol": -0.12}, {"member": "H2Se", "note": "4f7/2 of surface W bonded to 10 W, and to Se of the species; its sort is unchecked against measurements", "r²SCAN": -0.14, "RPBE": -0.16, "PBEsol": -0.15}], "agreement": {"margin": 0.1, "all methods": {"on_each_member's_sign": {"agree": 1, "disagree": 0, "too_close_to_tell": 1}, "on_each_pair's_order": {"agree": 0, "disagree": 0, "too_close_to_tell": 1}}, "RPBE against r²SCAN": {"on_each_member's_sign": {"agree": 1, "disagree": 0, "too_close_to_tell": 1}, "on_each_pair's_order": {"agree": 0, "disagree": 0, "too_close_to_tell": 1}, "mean_difference": -0.02, "mean_absolute_difference_as_percent_of_the_mean_size": 16.7, "mean_absolute_difference_in_changes_between_members_as_percent_of_their_mean_size": null}, "PBEsol against r²SCAN": {"on_each_member's_sign": {"agree": 1, "disagree": 0, "too_close_to_tell": 1}, "on_each_pair's_order": {"agree": 0, "disagree": 0, "too_close_to_tell": 1}, "mean_difference": -0.015, "mean_absolute_difference_as_percent_of_the_mean_size": 12.5, "mean_absolute_difference_in_changes_between_members_as_percent_of_their_mean_size": null}}}]}